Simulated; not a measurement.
{"formula": "AuSbSe", "space_group": "Cm", "property": "band gap", "method": {"name": "HSE06, without phonons or spin–orbit coupling, but for the values that name the coupling", "program": "dft", "known_error": "In our tests HSE06 closed several narrow gaps, of up to 0.3 eV, and an optical one of 0.75 eV. A zero can also be false where the real crystal has a lower symmetry."}, "notes": ["The calculation keeps the crystal's symmetry, so it could miss a gap that needs orbitals or charges to order, or atoms to pair."], "caution": "The crystal's structure or ground state is in some doubt; see the notes after the results.", "values": {"band_gap_eV": 0.0, "band_gap_with_spin_orbit_eV": 0.0}, "structure": {"cell": {"a": 7.718, "b": 3.954, "c": 4.793, "beta": 91.77}, "sites": [["Au", "2a", 0, 0, 0], ["Sb", "2a", 0.3626, 0, 0.3007], ["Se", "2a", 0.6118, 0, 0.6946]], "relaxed_in": "r²SCAN+rVV10", "starting_structure": "a calculated one from the Alexandria database"}, "ground_state": {"method": "r²SCAN+rVV10", "program": "dft", "energy_above_hull_meV_per_atom": 38, "band_gap_eV": 0.0, "band_gap_with_spin_orbit_eV": 0.0, "magnetic_order": "none"}, "notes_on_the_results": {"notes": ["When HSE06 is made self-consistent with spin–orbit coupling, there is still no gap.", "The remaining notes are on the crystal's structure and ground state.", "Another structure of this formula, one built by analogy with a form of AuSbTe, in space group C2/c, lies 37 meV per atom below the crystal."]}, "run_times": {"this_property": ["HSE06 single point with band energies (3 atoms, 245 k-points, bands at 8 k-points): 17 s on 16 vCPUs (AMD EPYC).", "r²SCAN+SOC single point with band energies (3 atoms, 400 k-points, with a search for the band edges over many further k-points): 20 s on 16 vCPUs (AMD EPYC).", "HSE06+SOC single point with band energies (3 atoms, 245 k-points, bands at 5 k-points): 2.1 min on 16 vCPUs (AMD EPYC).", "r²SCAN single point (3 atoms, 144 k-points): 7 s on 4 vCPUs (AMD EPYC).", "r²SCAN single point (3 atoms, 3,024 k-points): 15 s on 16 vCPUs (AMD EPYC).", "r²SCAN single point with band energies (3 atoms, 600 k-points, bands at 828 k-points): 32 s on 4 vCPUs (AMD EPYC).", "Together these used 50 vCPU-minutes."]}}